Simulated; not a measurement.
{"material": "amorphous SiO₂/largely crystalline HfO₂ with an oxide layer of 75% Sm and 25% P", "family": "dipole layers between amorphous silica and largely crystalline hafnia", "design": {"dopant": "Sm", "codopant": "P", "share": 25}, "added_cations_1e14_per_cm2": {"P": 1.81, "Sm": 5.44}, "method": "Learned potentials made this structure. NEP89 quenched the two films, and PET-MAD relaxed them, and then, with every mass set to 25 u, melted the middle of the stack at 5000 K, held it at 3200 K for 4.5 ps, cooled it to 1400 K in 9 ps and then to 100 K, and relaxed it. r²SCAN in our DFT code at 500 eV (PAW, Γ point, dipole correction) then relaxed it for up to 12 steps, towards 0.12 eV/Å. Atoms tagged 0 stayed where the potentials put them, and those tagged 2 moved as one body. The undoped stacks' and crystalline oxides' values were calculated beforehand in our DFT code, with the same PAW files. A threshold shift is the vacuum step of a blank, which is the same stack with a layer of HfO₂, less this stack's. The learned potential is poor for open 4f shells, so it melted Y in place of Sm, and only the DFT relaxation tells the two apart. There Sm is trivalent, with its 4f electrons held in the core, so their levels are left out of the gap. In trials with P alone, no chain of bonds joined the silica to the hafnia in 3 of 16 cells. The shift of such a cell is that of two separate faces with the oxide between them, and not of a bonded gate stack.", "check_against_measurements": "This method missed its check: for six elements, differences between mean shifts were 0.32 V off, where 0.25 was allowed and predicting no change gives 0.44. That supports a large change's direction, and not its size. The other quantities are unchecked. No measured shift was compared for P. No measured shift was compared for Sm.", "limits": "There is no silicon channel, gate metal or fixed charge, and the layer was put at the interface by hand. The potentials have no explicit long-range electrostatics. PET-MAD's energies favour large dipoles more than r²SCAN's do, so it probably exaggerates differences between layers. The slab's free faces can set its gap. The melt's height is fixed by an assumed volume for each oxide, which the added thickness mostly repeats.", "note": "This is one small glass. Its step scatters from glass to glass by 0.6 to 1.2 V, depending on the layer, so only the mean of many is a prediction. A state's shares are as our DFT code divides it among the atoms, and another division would give other shares.", "caution": "Some of these results are doubtful; see the notes after them.", "zero_of_the_shifts": "The blank only adds HfO₂ to HfO₂, which should shift nothing, yet its vacuum step lies 0.26 ± 0.05 V from that of the stack with no layer, for an unknown cause. So the zero of these shifts is unsure by about that much, and those from the blank were mostly more negative than the measured ones.", "threshold_shift_of_all_cells_V": {"mean": -0.531, "standard_error": 0.08, "cells": 126, "mean_from_the_stack_with_no_layer": -0.278}, "r2SCAN": {"vacuum_step_hafnia_less_silica_eV": -1.222, "slab_gap_eV": 3.621, "highest_filled_state_shares": {"O": 0.93, "Si": 0.0, "Hf": 0.06, "Sm": 0.01, "P": 0.0}, "lowest_empty_state_shares": {"O": 0.4, "Si": 0.0, "Hf": 0.6, "Sm": 0.0, "P": 0.0}, "threshold_shift_V": -0.453, "largest_force_left_eV_per_angstrom": 0.337, "dopants": {"P": {"effective_coordination_number": 3.98, "oxygen_bond_angstrom": 1.54, "share_of_its_oxygens_on_Si": 0.0, "share_of_its_oxygens_on_Hf": 0.5}, "Sm": {"effective_coordination_number": 5.56, "oxygen_bond_angstrom": 2.351, "share_of_its_oxygens_on_Si": 0.28, "share_of_its_oxygens_on_Hf": 0.62}}, "Si_O_Si_bridges": 44, "oxygens_on_one_Si": 8, "O_O_bonds": 0}, "structure_from_the_learned_potentials": {"cell_angstrom": [10.5, 10.5, 30.0], "elements": "O O O Si O O O Si Si Si O O O O Si O O O O O O O O O O Si Si O O O Si Si O Si O O Si O O O Si Si Si O Si O O Si O O O O O O O O Si O Si O O Si Si O Si O Si Si O Si O O O Hf O O Hf O O Hf O O O Hf O O Hf Hf Hf O O Hf Hf O O O Hf Hf O O O O O O O Hf O Hf Hf Hf O O O O O O O Hf O O Hf O O Hf O Hf O O O Hf Hf O Hf O O O O O O O O Hf Hf O O O Sm Sm Sm O Sm O O O O O Sm O O O P O Sm O P O", "tags": "1001110110101101100000101001101011100010000010100111001000101100001101112212211111121222211122112122221221111212122211112211211111112121122221211111111111111111111111", "positions_angstrom": [[6.053, 2.662, 15.326], [8.244, 7.063, 5.344], [1.873, 1.411, 7.163], [3.384, 3.912, 12.399], [3.221, 5.558, 12.647], [2.55, 6.173, 10.251], [1.326, 9.439, 7.432], [6.731, 5.653, 11.206], [9.818, 2.664, 9.79], [7.905, 9.722, 8.64], [6.456, 1.334, 11.779], [9.821, 8.393, 6.622], [7.36, 6.459, 12.417], [1.994, 3.108, 12.575], [4.308, 3.884, 6.552], [2.264, 0.381, 12.016], [6.048, 2.833, 9.632], [9.495, 9.501, 8.969], [7.973, 9.884, 5.429], [5.726, 4.216, 5.829], [7.394, 2.097, 5.696], [3.8, 10.243, 7.658], [8.211, 4.345, 15.236], [7.485, 3.846, 7.746], [5.161, 6.287, 11.03], [7.238, 3.66, 6.133], [0.405, 1.994, 6.913], [9.515, 4.252, 9.552], [6.885, 4.054, 11.666], [1.698, 5.361, 7.899], [6.374, 10.214, 11.465], [2.68, 9.256, 8.28], [3.91, 3.744, 10.871], [3.174, 9.69, 11.315], [0.493, 2.129, 10.794], [7.784, 0.582, 7.759], [1.443, 4.853, 6.369], [3.001, 4.612, 5.858], [4.359, 3.301, 13.517], [8.394, 4.509, 5.354], [8.338, 4.94, 8.604], [3.43, 1.327, 7.553], [1.965, 6.646, 8.838], [0.536, 7.417, 8.895], [4.514, 3.211, 15.137], [4.382, 4.26, 8.156], [8.449, 2.127, 10.451], [0.031, 8.687, 8.025], [7.431, 8.528, 7.601], [2.485, 9.611, 9.848], [4.74, 9.99, 11.29], [7.578, 3.248, 17.355], [0.649, 3.451, 6.276], [0.347, 5.81, 5.565], [7.023, 9.852, 9.979], [4.195, 2.248, 6.465], [9.213, 5.822, 5.88], [9.158, 5.789, 7.507], [6.974, 2.595, 10.928], [9.852, 1.128, 6.032], [7.382, 5.731, 9.68], [1.263, 1.68, 12.17], [8.248, 0.815, 6.205], [3.086, 7.684, 8.22], [8.273, 8.459, 6.186], [10.147, 2.132, 8.308], [3.612, 6.588, 11.404], [4.522, 3.259, 9.443], [3.798, 1.894, 9.025], [7.588, 2.903, 15.756], [3.082, 8.091, 11.921], [7.069, 9.392, 12.623], [9.263, 0.995, 22.38], [5.34, 9.832, 23.081], [6.158, 1.214, 18.912], [4.066, 2.689, 24.278], [5.539, 6.153, 22.768], [6.286, 9.267, 21.225], [9.65, 7.813, 22.12], [2.957, 4.01, 20.389], [5.965, 5.043, 17.985], [10.231, 5.674, 20.513], [9.811, 9.295, 16.945], [2.959, 7.715, 24.025], [0.641, 8.01, 19.085], [1.171, 4.365, 22.585], [5.433, 2.619, 22.738], [7.893, 0.953, 23.916], [0.502, 6.362, 22.568], [3.496, 7.484, 15.79], [9.097, 9.564, 20.566], [5.878, 3.182, 18.951], [2.719, 4.368, 23.888], [3.52, 9.67, 24.473], [9.096, 3.846, 22.118], [7.376, 6.704, 21.68], [0.101, 2.564, 22.845], [2.771, 0.666, 20.604], [6.138, 8.101, 23.57], [6.988, 5.94, 24.266], [3.925, 4.272, 22.242], [6.454, 4.338, 22.361], [6.264, 6.656, 16.045], [8.853, 9.474, 23.878], [1.265, 8.31, 23.115], [7.731, 5.589, 17.049], [0.787, 0.918, 17.72], [3.48, 7.371, 20.078], [4.532, 6.128, 17.041], [8.114, 7.574, 23.44], [0.64, 7.116, 16.498], [9.262, 2.622, 24.398], [0.718, 2.846, 16.155], [1.588, 2.698, 24.45], [1.69, 6.124, 24.329], [1.243, 0.706, 22.91], [3.826, 3.643, 18.537], [6.575, 7.723, 19.872], [1.912, 2.462, 21.023], [7.649, 3.568, 19.838], [10.35, 9.803, 22.317], [3.993, 7.742, 22.367], [3.228, 1.061, 18.726], [7.497, 0.259, 20.199], [6.277, 0.01, 24.656], [2.351, 2.476, 17.517], [1.024, 10.288, 20.557], [3.641, 9.383, 20.12], [3.525, 2.197, 15.923], [0.749, 6.066, 18.719], [8.349, 5.182, 20.649], [4.969, 7.747, 18.543], [8.025, 4.266, 23.763], [7.877, 6.466, 19.029], [6.556, 0.891, 22.352], [2.177, 5.991, 20.809], [4.158, 4.67, 15.743], [6.787, 2.705, 24.246], [9.418, 5.998, 23.776], [3.943, 0.893, 22.402], [4.144, 5.981, 24.287], [10.338, 9.878, 18.952], [2.818, 1.089, 24.049], [4.863, 2.783, 20.664], [5.11, 6.332, 20.628], [4.952, 8.517, 14.085], [0.126, 0.572, 15.503], [7.011, 7.77, 14.027], [10.279, 3.719, 14.391], [8.735, 1.781, 15.51], [9.743, 2.853, 18.087], [4.534, 9.788, 16.202], [8.668, 7.288, 15.888], [2.833, 6.305, 18.365], [10.417, 8.664, 14.68], [0.29, 1.515, 13.461], [1.745, 7.157, 14.308], [9.016, 1.056, 19.082], [2.599, 9.4, 14.593], [7.045, 9.364, 18.802], [3.93, 8.883, 15.143], [9.663, 5.123, 17.758], [4.897, 10.036, 18.257], [0.584, 5.523, 13.978], [10.003, 8.033, 16.038], [1.303, 3.838, 18.778]]}, "structure_after_r2SCAN": {"cell_angstrom": [10.5, 10.5, 30.0], "elements": "O O O Si O O O Si Si Si O O O O Si O O O O O O O O O O Si Si O O O Si Si O Si O O Si O O O Si Si Si O Si O O Si O O O O O O O O Si O Si O O Si Si O Si O Si Si O Si O O O Hf O O Hf O O Hf O O O Hf O O Hf Hf Hf O O Hf Hf O O O Hf Hf O O O O O O O Hf O Hf Hf Hf O O O O O O O Hf O O Hf O O Hf O Hf O O O Hf Hf O Hf O O O O O O O O Hf Hf O O O Sm Sm Sm O Sm O O O O O Sm O O O P O Sm O P O", "tags": "1001110110101101100000101001101011100010000010100111001000101100001101112212211111121222211122112122221221111212122211112211211111112121122221211111111111111111111111", "positions_angstrom": [[6.442, 2.719, 14.989], [8.244, 7.063, 5.344], [1.873, 1.411, 7.163], [3.526, 3.925, 12.34], [3.399, 5.568, 12.582], [2.571, 6.151, 10.235], [1.326, 9.439, 7.432], [6.76, 5.714, 11.126], [9.84, 2.68, 9.781], [7.905, 9.722, 8.64], [6.415, 1.397, 11.73], [9.821, 8.393, 6.622], [7.433, 6.527, 12.297], [2.117, 3.137, 12.484], [4.308, 3.884, 6.552], [2.364, 0.407, 11.982], [6.107, 2.786, 9.551], [9.495, 9.501, 8.969], [7.973, 9.884, 5.429], [5.726, 4.216, 5.829], [7.394, 2.097, 5.696], [3.8, 10.243, 7.658], [8.483, 4.507, 15.019], [7.485, 3.846, 7.746], [5.215, 6.372, 10.912], [7.238, 3.66, 6.133], [0.405, 1.994, 6.913], [9.506, 4.261, 9.557], [6.868, 4.111, 11.568], [1.698, 5.361, 7.899], [6.378, 10.281, 11.438], [2.68, 9.256, 8.28], [4.029, 3.771, 10.818], [3.214, 9.7, 11.257], [0.589, 2.174, 10.704], [7.784, 0.582, 7.759], [1.443, 4.853, 6.369], [3.001, 4.612, 5.858], [4.496, 3.294, 13.433], [8.394, 4.509, 5.354], [8.338, 4.94, 8.604], [3.43, 1.327, 7.553], [1.965, 6.646, 8.838], [0.536, 7.417, 8.895], [4.886, 3.224, 15.011], [4.382, 4.26, 8.156], [8.501, 2.148, 10.511], [0.031, 8.687, 8.025], [7.431, 8.528, 7.601], [2.468, 9.642, 9.829], [4.772, 9.983, 11.226], [7.765, 3.447, 17.125], [0.649, 3.451, 6.276], [0.347, 5.81, 5.565], [7.039, 9.871, 9.979], [4.195, 2.248, 6.465], [9.213, 5.822, 5.88], [9.158, 5.789, 7.507], [6.994, 2.631, 10.888], [9.852, 1.128, 6.032], [7.396, 5.79, 9.61], [1.368, 1.716, 12.056], [8.248, 0.815, 6.205], [3.086, 7.684, 8.22], [8.273, 8.459, 6.186], [10.147, 2.132, 8.308], [3.679, 6.608, 11.322], [4.584, 3.235, 9.402], [3.798, 1.894, 9.025], [7.914, 3.055, 15.548], [3.091, 8.102, 11.831], [7.061, 9.533, 12.644], [9.766, 1.068, 22.19], [5.842, 9.904, 22.89], [6.602, 1.3, 18.715], [4.569, 2.762, 24.088], [6.042, 6.225, 22.578], [6.713, 9.321, 21.009], [10.155, 7.882, 21.921], [3.344, 4.186, 20.254], [6.373, 5.236, 18.036], [10.708, 5.7, 20.255], [10.254, 9.384, 16.734], [3.462, 7.787, 23.834], [0.988, 8.065, 18.88], [1.674, 4.438, 22.395], [5.936, 2.691, 22.548], [8.396, 1.025, 23.726], [1.004, 6.434, 22.378], [3.804, 7.672, 16.02], [9.525, 9.632, 20.399], [6.294, 3.272, 18.814], [3.222, 4.44, 23.697], [4.023, 9.742, 24.283], [9.593, 3.922, 21.923], [7.873, 6.779, 21.475], [0.604, 2.636, 22.655], [3.217, 0.767, 20.454], [6.641, 8.173, 23.379], [7.49, 6.012, 24.075], [4.428, 4.345, 22.052], [6.956, 4.41, 22.171], [6.533, 6.682, 15.976], [9.356, 9.546, 23.688], [1.768, 8.382, 22.925], [8.071, 5.669, 16.904], [1.27, 0.97, 17.577], [3.934, 7.482, 20.023], [4.864, 6.104, 17.059], [8.617, 7.646, 23.249], [0.965, 7.159, 16.332], [9.765, 2.694, 24.207], [1.307, 2.877, 15.922], [2.091, 2.77, 24.26], [2.192, 6.196, 24.139], [1.746, 0.779, 22.719], [4.26, 3.812, 18.389], [7.03, 7.766, 19.672], [2.354, 2.577, 20.84], [8.137, 3.632, 19.604], [10.853, 9.875, 22.126], [4.496, 7.815, 22.176], [3.68, 1.192, 18.597], [7.913, 0.304, 19.99], [6.78, 0.082, 24.465], [2.78, 2.588, 17.405], [1.456, 10.391, 20.359], [4.036, 9.487, 19.97], [4.037, 2.164, 15.876], [1.073, 6.138, 18.432], [8.829, 5.236, 20.451], [5.353, 7.812, 18.433], [8.528, 4.338, 23.573], [8.398, 6.558, 18.847], [7.059, 0.963, 22.161], [2.675, 6.146, 20.87], [4.55, 4.683, 15.65], [7.29, 2.777, 24.056], [9.92, 6.071, 23.585], [4.446, 0.965, 22.212], [4.647, 6.053, 24.097], [10.761, 9.941, 18.78], [3.321, 1.161, 23.858], [5.327, 2.83, 20.498], [5.58, 6.397, 20.477], [4.791, 8.179, 13.869], [0.93, 0.473, 15.316], [7.139, 7.821, 13.999], [10.602, 3.759, 14.251], [9.179, 2.037, 15.53], [10.07, 2.848, 17.757], [5.367, 9.693, 15.763], [8.986, 7.407, 15.779], [3.19, 6.309, 18.376], [10.791, 8.666, 14.48], [0.408, 1.526, 13.324], [2.164, 7.174, 14.144], [9.399, 1.05, 18.839], [2.956, 9.647, 14.849], [7.47, 9.406, 18.586], [4.266, 8.872, 15.12], [10.037, 5.158, 17.437], [5.312, 10.114, 17.973], [0.852, 5.651, 13.774], [10.35, 8.101, 15.853], [1.708, 3.95, 18.566]]}, "notes_on_the_results": {"known_limit": "Where our DFT code holds a lanthanide's 4f shell in the core, it uses pslibrary's PAW files with an added f projector. That projector was set by agreement with VASP, so a repeat in VASP isn't wholly independent. "}, "run_times": ["melt and quench of 2 cells with the learned potential PET-MAD, 64 runs (166 atoms): 2,978 to 6,451 s each on 4 vCPUs (AMD EPYC, Intel Xeon).", "r²SCAN relaxation in our DFT code, 128 runs (166 atoms): 169 to 1,270 s each on 16 vCPUs (AMD EPYC, Intel Xeon).", "HSE06 single point in our DFT code, 3 runs (166 atoms): 434 to 578 s each on 16 vCPUs (AMD EPYC)."]}